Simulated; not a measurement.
{"material": "amorphous Zr₀.₇Ca₀.₃O₁.₇ on Si₃Ge", "family": "amorphous insulators on silicon, germanium and other cubic channels", "design": {"channel": "Si3Ge", "host": "Zr", "guest": "Ca", "share": 0.3, "nitrogen": 0}, "what": "one periodic stack of amorphous Zr₀.₇Ca₀.₃O₁.₇ and Si₃Ge(001), with two interfaces", "formula": "Ca13Zr30Ge24O89Si64", "method": "A stack is periodic, with two abrupt interfaces on Si₃Ge(001), and has no native oxide, interlayer, hydrogen or fixed charge. The insulator has just enough extra anions to take the electrons of the faces' cut bonds. The channel is an unstrained, ordered cell of eight atoms, and not a random alloy. The insulator was melted and quenched between the faces by the learned potential PET-MAD, with every mass set to 25 u, under restraints that keep the channel whole, its back bonds free of anions, the anions apart and the film unpolarised. Then r²SCAN relaxed it for up to about eight steps at one k-point, with the channel's inner planes held, and lined up the two sides by the potentials at their atoms. The insulator's edges are medians over 6 cells of the glass alone, which PET-MAD quenched and r²SCAN relaxed. They are from PBE0 with 1/ε∞ of exact exchange, in one snapshot of PET-MAD's zero-point and 300 K vibrations. The channel's edges are HSE06's at r²SCAN's lattice, with the valence edge raised as spin–orbit coupling raises r²SCAN's. The code is our DFT code, but for the channel's lattice and spin–orbit shift and the glass's ε∞, which are VASP's.", "check_against_measurements": {"summary": "This method failed its check, against internal photoemission from one group on 12 channels and photoemission from seven groups on silicon. Between channels, a change in the insulator's conduction edge over the channel's valence edge was 0.68 eV off (root mean square), where 0.5 was allowed and predicting no change gives 0.70. A change of insulator was 0.69 eV off for electrons, against 0.64, and 0.87 for holes, against 0.92. Without silica, both were about twice as far off as predicting no change. Against internal photoemission, the conduction edges of insulators other than silica lay 0.5 eV too low on silicon, on average, and 0.5 eV too high on germanium. Barriers for holes were 0.7 eV too high on average, and Al₂O₃'s and HfO₂'s on silicon 0.9 to 2.3 eV too high. Nine of the alloy channels weren't compared, SiGe among them. The channel's gap, which the barrier for electrons subtracts, is unchecked, as are the density, the permittivity and the bonds.", "properties": {}}, "caveats": ["The potential feels no long-range field, and it sets where the ions near the interface end up, and so the interface's dipole. Melting eight pairs again in r²SCAN moved their mean barriers by up to 0.7 eV, and the standard errors leave that out.", "A stack has a gap if r²SCAN gives it over 0.3 eV at its one k-point. The others are averaged in, and the mean is unsound if they are the majority.", "By our own rule, a cell is partly crystallised if its cations' strongest Bragg peak is over half a perfect crystal's. Glassy ones have 0.15 to 0.4 of it, and some lie between.", "The hybrid's gaps of these glasses can miss those of real films by about 2 eV either way. Silica's is 9.9 eV against a measured 8.9 (Afanas'ev and Stesmans, 2000)."], "against_photoemission": "This very pair wasn't compared. In the check's ZrO₂ on Si, the insulator's conduction edge over the channel's valence edge is 0.57 eV below the median of 3 series of measurements (whose values span 1.0 eV), and the barrier for holes is 0.30 eV above the median of 3 series of measurements (whose values span 0.6 eV). This design may miss by another amount.", "this_stack": {"electron_barrier_ev": null, "hole_barrier_ev": null, "r2scan_gap_at_one_k_point_ev": 0.795}, "mean_of_all_stacks": {"electron_barrier_ev": null, "hole_barrier_ev": null, "percent_with_a_gap": 90.0}, "partly_crystallised": false, "strongest_bragg_peak_of_the_cations": 0.283, "mean_atom_of_the_channel_faces": {"bonds_to_insulator_anions": 1.938, "bonds_to_insulator_cations": 0.0, "bonds_along_the_face": 0.0, "share_with_under_four_bonds": 0.062}, "largest_force_left_ev_angstrom": 0.054, "quench_ps": 14.1, "structure_from_learned_potential": {"lattice_angstrom": [[10.99, 0.0, 0.0], [0.0, 10.99, 0.0], [0.0, 0.0, 31.829]], "sites_fractional": [["Si", 0.0275, 0.0294, 0.4351], ["Si", 0.2352, 0.237, 0.4337], ["Si", 0.9586, 0.4489, 0.4454], ["Si", 0.2538, 0.7549, 0.4306], ["Si", 0.5595, 0.0416, 0.4377], ["Si", 0.7524, 0.2525, 0.4246], ["Si", 0.5136, 0.5371, 0.434], ["Si", 0.7321, 0.7316, 0.4289], ["Ge", 0.1135, 0.3742, 0.394], ["Si", 0.3903, 0.1308, 0.3954], ["Ge", 0.1215, 0.8791, 0.391], ["Si", 0.3796, 0.635, 0.3879], ["Ge", 0.6163, 0.3846, 0.3902], ["Si", 0.8863, 0.127, 0.3877], ["Ge", 0.629, 0.8832, 0.3891], ["Si", 0.8794, 0.6113, 0.3951], ["Si", 0.0034, 0.2529, 0.3446], ["Ge", 0.2606, 0.0045, 0.3479], ["Si", 0.9966, 0.7439, 0.3483], ["Ge", 0.247, 0.5005, 0.3478], ["Si", 0.4981, 0.2525, 0.3466], ["Ge", 0.7577, 0.0028, 0.3445], ["Si", 0.5023, 0.7581, 0.3447], ["Ge", 0.7525, 0.5026, 0.346], ["Si", 0.1236, 0.1264, 0.3021], ["Si", 0.3764, 0.3736, 0.3021], ["Si", 0.1236, 0.6264, 0.3021], ["Si", 0.3764, 0.8736, 0.3021], ["Si", 0.6236, 0.1264, 0.3021], ["Si", 0.8764, 0.3736, 0.3021], ["Si", 0.6236, 0.6264, 0.3021], ["Si", 0.8764, 0.8736, 0.3021], ["Si", 0.9986, 0.0014, 0.2599], ["Si", 0.2514, 0.2486, 0.2599], ["Si", 0.9986, 0.5014, 0.2599], ["Si", 0.2514, 0.7486, 0.2599], ["Si", 0.4986, 0.0014, 0.2599], ["Si", 0.7514, 0.2486, 0.2599], ["Si", 0.4986, 0.5014, 0.2599], ["Si", 0.7514, 0.7486, 0.2599], ["Ge", 0.1236, 0.3736, 0.2168], ["Si", 0.3764, 0.1264, 0.2168], ["Ge", 0.1236, 0.8736, 0.2168], ["Si", 0.3764, 0.6264, 0.2168], ["Ge", 0.6236, 0.3736, 0.2168], ["Si", 0.8764, 0.1264, 0.2168], ["Ge", 0.6236, 0.8736, 0.2168], ["Si", 0.8764, 0.6264, 0.2168], ["Si", 0.9986, 0.2486, 0.1726], ["Ge", 0.2514, 0.0014, 0.1726], ["Si", 0.9986, 0.7486, 0.1726], ["Ge", 0.2514, 0.5014, 0.1726], ["Si", 0.4986, 0.2486, 0.1726], ["Ge", 0.7514, 0.0014, 0.1726], ["Si", 0.4986, 0.7486, 0.1726], ["Ge", 0.7514, 0.5014, 0.1726], ["Si", 0.1236, 0.1264, 0.1295], ["Si", 0.3764, 0.3736, 0.1295], ["Si", 0.1236, 0.6264, 0.1295], ["Si", 0.3764, 0.8736, 0.1295], ["Si", 0.6236, 0.1264, 0.1295], ["Si", 0.8764, 0.3736, 0.1295], ["Si", 0.6236, 0.6264, 0.1295], ["Si", 0.8764, 0.8736, 0.1295], ["Si", 0.997, 0.999, 0.0851], ["Si", 0.2499, 0.2528, 0.0874], ["Si", 0.0021, 0.4968, 0.0873], ["Si", 0.2509, 0.7534, 0.0861], ["Si", 0.497, 0.001, 0.088], ["Si", 0.7518, 0.2475, 0.0838], ["Si", 0.501, 0.4981, 0.0867], ["Si", 0.7522, 0.7511, 0.088], ["Ge", 0.1212, 0.3676, 0.0413], ["Si", 0.3778, 0.1318, 0.0462], ["Ge", 0.1175, 0.8691, 0.0402], ["Si", 0.387, 0.6345, 0.0455], ["Ge", 0.6135, 0.3654, 0.04], ["Si", 0.8779, 0.1213, 0.0387], ["Ge", 0.6194, 0.8711, 0.0457], ["Si", 0.8818, 0.6282, 0.0472], ["Si", 0.0195, 0.2248, 0.9948], ["Ge", 0.2369, 0.0241, 0.0025], ["Si", 0.0126, 0.7211, 0.9972], ["Ge", 0.2497, 0.5192, 0.0042], ["Si", 0.5045, 0.2224, 0.9944], ["Ge", 0.7196, 0.0086, 0.9972], ["Si", 0.5262, 0.7312, 0.9987], ["Ge", 0.7385, 0.518, 0.0052], ["O", 0.1206, 0.7003, 0.7946], ["O", 0.9515, 0.2846, 0.9561], ["Ca", 0.7936, 0.8537, 0.8275], ["O", 0.4444, 0.0361, 0.7361], ["Zr", 0.3902, 0.9727, 0.5872], ["Ca", 0.4261, 0.4252, 0.8985], ["O", 0.2732, 0.8997, 0.7905], ["O", 0.2596, 0.2868, 0.8877], ["O", 0.6223, 0.2286, 0.5938], ["O", 0.2496, 0.5922, 0.5455], ["Zr", 0.4592, 0.4754, 0.7034], ["Zr", 0.4968, 0.266, 0.7779], ["O", 0.5699, 0.6903, 0.606], ["Zr", 0.3289, 0.1317, 0.9106], ["Zr", 0.1792, 0.6163, 0.9161], ["O", 0.9803, 0.503, 0.6977], ["Zr", 0.6245, 0.01, 0.7476], ["Zr", 0.6506, 0.1797, 0.8558], ["O", 0.2654, 0.5317, 0.8692], ["Zr", 0.527, 0.7111, 0.8323], ["O", 0.4415, 0.8599, 0.8592], ["Zr", 0.1289, 0.5661, 0.6682], ["Zr", 0.3196, 0.4405, 0.5218], ["O", 0.4621, 0.6847, 0.7725], ["Zr", 0.1426, 0.8367, 0.8327], ["Zr", 0.3855, 0.0064, 0.8194], ["O", 0.5576, 0.9181, 0.5657], ["O", 0.1388, 0.1249, 0.4492], ["O", 0.8277, 0.7462, 0.7403], ["Zr", 0.684, 0.8259, 0.6043], ["Ca", 0.5854, 0.7881, 0.5092], ["O", 0.9197, 0.2712, 0.7226], ["O", 0.0505, 0.8874, 0.5867], ["O", 0.2785, 0.8895, 0.6894], ["O", 0.0691, 0.1495, 0.575], ["O", 0.846, 0.3459, 0.4501], ["O", 0.1241, 0.6615, 0.6157], ["Zr", 0.3458, 0.0585, 0.6824], ["Ca", 0.9583, 0.1154, 0.8316], ["O", 0.7698, 0.0522, 0.8506], ["O", 0.2759, 0.2942, 0.4788], ["O", 0.9883, 0.2948, 0.8648], ["Ca", 0.9687, 0.6046, 0.7603], ["O", 0.8163, 0.4766, 0.7783], ["Zr", 0.9892, 0.1073, 0.7127], ["O", 0.3641, 0.3306, 0.7342], ["O", 0.2697, 0.9395, 0.536], ["O", 0.2566, 0.034, 0.8636], ["O", 0.5148, 0.3259, 0.8373], ["O", 0.1766, 0.7738, 0.8904], ["O", 0.0016, 0.9511, 0.6688], ["O", 0.4834, 0.0238, 0.6428], ["O", 0.6349, 0.6371, 0.9837], ["O", 0.5396, 0.9755, 0.4817], ["O", 0.8262, 0.02, 0.7288], ["Zr", 0.8927, 0.8537, 0.519], ["Zr", 0.7572, 0.342, 0.7425], ["Ca", 0.6301, 0.0968, 0.5377], ["O", 0.3055, 0.5734, 0.6895], ["O", 0.6102, 0.1248, 0.9827], ["O", 0.1115, 0.3929, 0.6392], ["Zr", 0.1708, 0.2252, 0.6226], ["O", 0.9792, 0.9707, 0.4777], ["Ca", 0.6913, 0.5432, 0.6364], ["O", 0.8197, 0.5373, 0.8705], ["O", 0.1752, 0.1672, 0.6979], ["O", 0.9857, 0.914, 0.8321], ["O", 0.1316, 0.1361, 0.9795], ["O", 0.7191, 0.2763, 0.8034], ["O", 0.7778, 0.9803, 0.6361], ["Ca", 0.779, 0.6823, 0.9243], ["O", 0.0673, 0.1237, 0.7698], ["O", 0.797, 0.7349, 0.6457], ["Zr", 0.1443, 0.3921, 0.8562], ["O", 0.2559, 0.3173, 0.5688], ["O", 0.8768, 0.4672, 0.6086], ["O", 0.2601, 0.7532, 0.4797], ["O", 0.2313, 0.029, 0.6262], ["O", 0.7091, 0.9325, 0.9479], ["Ca", 0.2719, 0.7467, 0.7429], ["O", 0.4904, 0.4336, 0.6444], ["Zr", 0.8384, 0.8568, 0.6895], ["O", 0.8353, 0.0049, 0.5527], ["Zr", 0.555, 0.9048, 0.912], ["O", 0.4156, 0.1365, 0.5584], ["O", 0.6467, 0.8688, 0.7053], ["O", 0.3199, 0.0055, 0.9551], ["Zr", 0.4548, 0.2922, 0.5964], ["O", 0.0974, 0.7294, 0.6958], ["O", 0.659, 0.7939, 0.8791], ["Ca", 0.2153, 0.1361, 0.5246], ["O", 0.4792, 0.7955, 0.9559], ["O", 0.7587, 0.7655, 0.5515], ["O", 0.6623, 0.1535, 0.4512], ["O", 0.7422, 0.3679, 0.6772], ["O", 0.1405, 0.3867, 0.7926], ["O", 0.3266, 0.182, 0.7976], ["Zr", 0.92, 0.3698, 0.6575], ["O", 0.8069, 0.4945, 0.9562], ["Zr", 0.1523, 0.8444, 0.6456], ["Zr", 0.6386, 0.7129, 0.745], ["O", 0.5492, 0.5571, 0.863], ["O", 0.687, 0.6535, 0.8057], ["O", 0.13, 0.63, 0.9852], ["O", 0.4599, 0.4446, 0.559], ["O", 0.5012, 0.0822, 0.889], ["O", 0.3028, 0.8019, 0.6008], ["O", 0.4353, 0.5017, 0.4745], ["O", 0.0119, 0.48, 0.4901], ["O", 0.776, 0.8041, 0.4707], ["Zr", 0.9484, 0.0321, 0.6026], ["O", 0.0223, 0.7302, 0.5255], ["O", 0.9492, 0.751, 0.954], ["O", 0.6173, 0.6427, 0.4485], ["O", 0.5769, 0.4235, 0.7543], ["O", 0.5892, 0.6049, 0.6976], ["O", 0.6293, 0.1935, 0.7294], ["Zr", 0.2035, 0.2502, 0.7591], ["O", 0.5525, 0.0972, 0.8047], ["O", 0.6161, 0.8697, 0.7887], ["O", 0.3478, 0.2298, 0.6443], ["O", 0.0478, 0.5001, 0.9009], ["O", 0.7236, 0.3248, 0.8862], ["O", 0.4341, 0.2614, 0.952], ["Ca", 0.0105, 0.5402, 0.5598], ["Zr", 0.6973, 0.4681, 0.8316], ["Zr", 0.1914, 0.7786, 0.5459], ["O", 0.9671, 0.1834, 0.6472], ["Ca", 0.3908, 0.6061, 0.6077], ["O", 0.3095, 0.5186, 0.9523], ["Zr", 0.8851, 0.3929, 0.9081], ["Ca", 0.6655, 0.1501, 0.6554]]}, "structure_after_r2scan": {"lattice_angstrom": [[10.99, 0.0, 0.0], [0.0, 10.99, 0.0], [0.0, 0.0, 31.829]], "sites_fractional": [["Si", 0.0236, 0.0239, 0.434], ["Si", 0.2322, 0.231, 0.432], ["Si", 0.9593, 0.4446, 0.4439], ["Si", 0.252, 0.7524, 0.4286], ["Si", 0.5566, 0.0387, 0.4361], ["Si", 0.7516, 0.2504, 0.424], ["Si", 0.5105, 0.5347, 0.4327], ["Si", 0.7298, 0.7291, 0.429], ["Ge", 0.1126, 0.3703, 0.3931], ["Si", 0.3897, 0.1293, 0.3947], ["Ge", 0.1179, 0.8762, 0.3899], ["Si", 0.3797, 0.6333, 0.3865], ["Ge", 0.6151, 0.3824, 0.3901], ["Si", 0.8845, 0.1253, 0.3874], ["Ge", 0.6293, 0.8809, 0.3886], ["Si", 0.8778, 0.6092, 0.3961], ["Si", 0.0016, 0.2504, 0.344], ["Ge", 0.2596, 0.0031, 0.3477], ["Si", 0.994, 0.7409, 0.3479], ["Ge", 0.2454, 0.499, 0.3472], ["Si", 0.4973, 0.2514, 0.3459], ["Ge", 0.757, 0.0021, 0.3439], ["Si", 0.5023, 0.7579, 0.344], ["Ge", 0.7517, 0.5018, 0.346], ["Si", 0.1236, 0.1264, 0.3021], ["Si", 0.3764, 0.3736, 0.3021], ["Si", 0.1236, 0.6264, 0.3021], ["Si", 0.3764, 0.8736, 0.3021], ["Si", 0.6236, 0.1264, 0.3021], ["Si", 0.8764, 0.3736, 0.3021], ["Si", 0.6236, 0.6264, 0.3021], ["Si", 0.8764, 0.8736, 0.3021], ["Si", 0.9986, 0.0014, 0.2599], ["Si", 0.2514, 0.2486, 0.2599], ["Si", 0.9986, 0.5014, 0.2599], ["Si", 0.2514, 0.7486, 0.2599], ["Si", 0.4986, 0.0014, 0.2599], ["Si", 0.7514, 0.2486, 0.2599], ["Si", 0.4986, 0.5014, 0.2599], ["Si", 0.7514, 0.7486, 0.2599], ["Ge", 0.1236, 0.3736, 0.2168], ["Si", 0.3764, 0.1264, 0.2168], ["Ge", 0.1236, 0.8736, 0.2168], ["Si", 0.3764, 0.6264, 0.2168], ["Ge", 0.6236, 0.3736, 0.2168], ["Si", 0.8764, 0.1264, 0.2168], ["Ge", 0.6236, 0.8736, 0.2168], ["Si", 0.8764, 0.6264, 0.2168], ["Si", 0.9986, 0.2486, 0.1726], ["Ge", 0.2514, 0.0014, 0.1726], ["Si", 0.9986, 0.7486, 0.1726], ["Ge", 0.2514, 0.5014, 0.1726], ["Si", 0.4986, 0.2486, 0.1726], ["Ge", 0.7514, 0.0014, 0.1726], ["Si", 0.4986, 0.7486, 0.1726], ["Ge", 0.7514, 0.5014, 0.1726], ["Si", 0.1236, 0.1264, 0.1295], ["Si", 0.3764, 0.3736, 0.1295], ["Si", 0.1236, 0.6264, 0.1295], ["Si", 0.3764, 0.8736, 0.1295], ["Si", 0.6236, 0.1264, 0.1295], ["Si", 0.8764, 0.3736, 0.1295], ["Si", 0.6236, 0.6264, 0.1295], ["Si", 0.8764, 0.8736, 0.1295], ["Si", 0.9959, 0.9985, 0.0854], ["Si", 0.2489, 0.2536, 0.0874], ["Si", 0.0023, 0.4962, 0.0874], ["Si", 0.2497, 0.7537, 0.086], ["Si", 0.4977, 0.9998, 0.088], ["Si", 0.7496, 0.248, 0.084], ["Si", 0.499, 0.4997, 0.0867], ["Si", 0.7519, 0.751, 0.0879], ["Ge", 0.1202, 0.3682, 0.0404], ["Si", 0.3754, 0.1292, 0.047], ["Ge", 0.1135, 0.8669, 0.0401], ["Si", 0.3842, 0.6348, 0.0446], ["Ge", 0.6093, 0.366, 0.04], ["Si", 0.8758, 0.1209, 0.0394], ["Ge", 0.6197, 0.871, 0.0449], ["Si", 0.8795, 0.625, 0.0474], ["Si", 0.0179, 0.2219, 0.9958], ["Ge", 0.234, 0.0215, 0.0046], ["Si", 0.0065, 0.7183, 0.9974], ["Ge", 0.2455, 0.5209, 0.0036], ["Si", 0.4997, 0.221, 0.9957], ["Ge", 0.7182, 0.0111, 0.997], ["Si", 0.5266, 0.7296, 0.9986], ["Ge", 0.7374, 0.5143, 0.0058], ["O", 0.1059, 0.6996, 0.7925], ["O", 0.9475, 0.276, 0.9564], ["Ca", 0.7856, 0.8441, 0.8257], ["O", 0.4382, 0.0363, 0.7316], ["Zr", 0.3771, 0.9667, 0.5839], ["Ca", 0.4168, 0.4164, 0.8977], ["O", 0.2676, 0.8922, 0.7908], ["O", 0.2521, 0.2765, 0.8881], ["O", 0.6086, 0.2234, 0.5929], ["O", 0.24, 0.5866, 0.5431], ["Zr", 0.4457, 0.4681, 0.7023], ["Zr", 0.4844, 0.2525, 0.7744], ["O", 0.5569, 0.6821, 0.6042], ["Zr", 0.3202, 0.1227, 0.9128], ["Zr", 0.1678, 0.6065, 0.9145], ["O", 0.9698, 0.4955, 0.6969], ["Zr", 0.6154, 0.9999, 0.7464], ["Zr", 0.6376, 0.1718, 0.8545], ["O", 0.2539, 0.5203, 0.8681], ["Zr", 0.5196, 0.7018, 0.8313], ["O", 0.4387, 0.8514, 0.8588], ["Zr", 0.1165, 0.5609, 0.6671], ["Zr", 0.3106, 0.4357, 0.5189], ["O", 0.4526, 0.6754, 0.7717], ["Zr", 0.129, 0.835, 0.8312], ["Zr", 0.3757, 0.9987, 0.8217], ["O", 0.5453, 0.9111, 0.5637], ["O", 0.1354, 0.1199, 0.4473], ["O", 0.8166, 0.7367, 0.7386], ["Zr", 0.6694, 0.8194, 0.6038], ["Ca", 0.58, 0.7852, 0.5078], ["O", 0.9101, 0.2623, 0.7208], ["O", 0.0323, 0.8821, 0.5821], ["O", 0.2665, 0.879, 0.6865], ["O", 0.0574, 0.1453, 0.5732], ["O", 0.8449, 0.3433, 0.4498], ["O", 0.1128, 0.6555, 0.6139], ["Zr", 0.3331, 0.0486, 0.6797], ["Ca", 0.9313, 0.1158, 0.826], ["O", 0.7508, 0.038, 0.8501], ["O", 0.2713, 0.2878, 0.4773], ["O", 0.978, 0.281, 0.8648], ["Ca", 0.9559, 0.5965, 0.7594], ["O", 0.8046, 0.4678, 0.7767], ["Zr", 0.9791, 0.0987, 0.7103], ["O", 0.3514, 0.322, 0.7326], ["O", 0.2566, 0.9357, 0.5331], ["O", 0.2484, 0.0235, 0.8654], ["O", 0.5099, 0.3156, 0.8339], ["O", 0.1555, 0.7627, 0.8879], ["O", 0.989, 0.9431, 0.6657], ["O", 0.4701, 0.0131, 0.6399], ["O", 0.6352, 0.6346, 0.9844], ["O", 0.5347, 0.973, 0.4802], ["O", 0.8165, 0.0101, 0.7278], ["Zr", 0.8883, 0.8525, 0.5199], ["Zr", 0.7473, 0.332, 0.7413], ["Ca", 0.6188, 0.0927, 0.5365], ["O", 0.2911, 0.5664, 0.6899], ["O", 0.611, 0.1302, 0.9846], ["O", 0.1011, 0.3872, 0.638], ["Zr", 0.1594, 0.2203, 0.6206], ["O", 0.9763, 0.9667, 0.4773], ["Ca", 0.6778, 0.5332, 0.6343], ["O", 0.8108, 0.523, 0.8695], ["O", 0.1647, 0.1574, 0.6959], ["O", 0.9737, 0.9153, 0.8295], ["O", 0.131, 0.134, 0.9805], ["O", 0.7222, 0.2628, 0.8032], ["O", 0.7636, 0.9722, 0.6348], ["Ca", 0.7755, 0.6685, 0.9231], ["O", 0.0567, 0.1132, 0.7674], ["O", 0.7826, 0.726, 0.6447], ["Zr", 0.1342, 0.3783, 0.8564], ["O", 0.2455, 0.3122, 0.5672], ["O", 0.8666, 0.4601, 0.6074], ["O", 0.2589, 0.7482, 0.4778], ["O", 0.2177, 0.0206, 0.6234], ["O", 0.7043, 0.9408, 0.9468], ["Ca", 0.2603, 0.7412, 0.7418], ["O", 0.4742, 0.4269, 0.6429], ["Zr", 0.8272, 0.8475, 0.6879], ["O", 0.8238, 0.0074, 0.551], ["Zr", 0.5578, 0.899, 0.9105], ["O", 0.4053, 0.1306, 0.5559], ["O", 0.6349, 0.8593, 0.7039], ["O", 0.3137, 0.9962, 0.957], ["Zr", 0.4416, 0.2871, 0.5944], ["O", 0.0825, 0.7249, 0.6932], ["O", 0.6565, 0.7819, 0.8784], ["Ca", 0.2025, 0.1318, 0.5225], ["O", 0.4825, 0.7924, 0.9551], ["O", 0.7519, 0.765, 0.5518], ["O", 0.66, 0.1502, 0.4494], ["O", 0.7318, 0.3598, 0.6758], ["O", 0.1294, 0.3726, 0.7929], ["O", 0.3149, 0.1705, 0.7961], ["Zr", 0.9093, 0.3633, 0.6564], ["O", 0.7997, 0.484, 0.9561], ["Zr", 0.1396, 0.8371, 0.6424], ["Zr", 0.6276, 0.7035, 0.7435], ["O", 0.5401, 0.5465, 0.8618], ["O", 0.6773, 0.6423, 0.8043], ["O", 0.1234, 0.6282, 0.984], ["O", 0.4489, 0.439, 0.5572], ["O", 0.4904, 0.076, 0.8885], ["O", 0.2904, 0.7956, 0.5972], ["O", 0.4304, 0.497, 0.4727], ["O", 0.0172, 0.4696, 0.4887], ["O", 0.7715, 0.8006, 0.4713], ["Zr", 0.9359, 0.0287, 0.6006], ["O", 0.0139, 0.7215, 0.5226], ["O", 0.9368, 0.748, 0.9554], ["O", 0.6147, 0.6392, 0.4476], ["O", 0.5663, 0.4099, 0.7524], ["O", 0.5778, 0.5946, 0.6965], ["O", 0.6234, 0.1841, 0.729], ["Zr", 0.1925, 0.2396, 0.7578], ["O", 0.5409, 0.0863, 0.8031], ["O", 0.6078, 0.8592, 0.7873], ["O", 0.3364, 0.2198, 0.642], ["O", 0.0376, 0.487, 0.901], ["O", 0.7124, 0.3122, 0.8866], ["O", 0.4265, 0.2546, 0.953], ["Ca", 0.0012, 0.5333, 0.558], ["Zr", 0.688, 0.457, 0.8305], ["Zr", 0.1824, 0.7716, 0.5418], ["O", 0.9571, 0.1775, 0.6454], ["Ca", 0.3773, 0.5997, 0.6052], ["O", 0.302, 0.5146, 0.9514], ["Zr", 0.8753, 0.3784, 0.9082], ["Ca", 0.6503, 0.1409, 0.654]]}, "definitions": "The barrier for holes is the channel's valence edge less the insulator's, and that for electrons is the insulator's conduction edge less the channel's. By our own rule, the glass's valence edge passes over one filled level for every 20 anions, which in oxides usually puts it 0.2 to 0.7 eV under the highest, and with nitrogen can put it further. Its conduction edge passes over up to as many empty levels that are spread over fewer than ten atoms.", "notes_on_the_results": {"why_null": "On silicon, melts by this potential put the conduction edges of Al₂O₃, AlN and ZrO₂ 0.9 to 1.7 eV below those from internal photoemission. Si₃Ge wasn't compared, but its faces are mostly silicon, so its barriers are left null too where the cations are mostly Al or mostly Zr."}, "run_times": ["r²SCAN and HSE06 on the channel's crystal in our DFT code (8 atoms): 120 s on 16 vCPUs (Intel Xeon).", "melt, quench and vibrations of the glass with PET-MAD, 6 runs (100 atoms): 851 to 1,569 s each on 4 vCPUs (AMD EPYC, Intel Xeon).", "r²SCAN relaxation of the glass in our DFT code, 6 runs (100 atoms): 178 to 319 s each on 16 vCPUs (Intel Xeon).", "levels of the glass in our DFT code, once with HSE06 and twice with dielectric-dependent PBE0, 6 runs (100 atoms): 159 to 782 s each on 16 vCPUs (AMD EPYC, Intel Xeon).", "melt and quench of the insulator on the channel with PET-MAD, 10 runs (220 atoms): 408 to 1,580 s each on 16 vCPUs (AMD EPYC, Intel Xeon).", "r²SCAN relaxation of the stack in our DFT code, 10 runs (220 atoms): 159 to 404 s each on 16 vCPUs (AMD EPYC, Intel Xeon)."]}